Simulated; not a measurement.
{"formula": "Y7Cu3Te12", "space_group": "P1", "property": "effective masses", "method": {"name": "r²SCAN+rVV10 without spin–orbit coupling or phonons, as the bare bands' conductivity masses, averaged over each edge's carriers at 300 K", "program": "Our DFT code and BoltzTraP2 26.3.1", "known_error": "In our tests against HSE06 with spin–orbit coupling, r²SCAN's mean masses were 8% off for the electrons of 12 semiconductors and 13% off for the holes of nine, which were mostly too light."}, "notes": ["A carrier's mass is the harmonic mean over directions.", "The distance to the next band is the least at one k-point, among the states within 0.1 eV of the edge.", "Spin–orbit coupling on its heavy atoms can change the masses markedly.", "Coordinates of k are in the reciprocal axes of the conventional cell.", "The remaining notes are on the crystal's structure and ground state.", "r²SCAN+rVV10 puts Cu's and Ag's filled d levels too high, so such a compound's gap is typically 0.6 to 1.1 eV too narrow, and can close.", "With spin–orbit coupling a gap in r²SCAN+rVV10 is usually too narrow, so it needn't be nearer the real one than the gap without."], "caution": "The crystal's structure or ground state is in some doubt; see the notes after the results.", "values": {"electron_mass_mₑ": 0.41, "electron_masses_by_direction_mₑ": {"at 7° from a": 0.37, "at 4° from the normal to the ac plane": 0.4, "at 7° from the normal to the ab plane": 0.45}, "electron_density_of_states_mass_mₑ": 1.1, "effective_density_of_conduction_states_at_300_K_per_cm3": 2.7e+19, "conduction_bottom_at": "zone-boundary point k = (0.5, 0, 0)", "distance_to_the_next_conduction_band_eV": 0.29, "hole_mass_mₑ": 0.51, "hole_masses_by_direction_mₑ": {"at 4° from c": 0.44, "at 17° from b": 0.55, "at 17° from the normal to the bc plane": 0.56}, "hole_density_of_states_mass_mₑ": 0.83, "effective_density_of_valence_states_at_300_K_per_cm3": 1.9e+19, "valence_top_at": "Γ", "distance_to_the_next_valence_band_eV": 0.0}, "structure": {"cell": {"a": 7.477, "b": 7.476, "c": 14.15, "alpha": 84.99, "beta": 79.92, "gamma": 59.98}, "sites": [["Y", "1a", 0, 0, 0], ["Y", "1a", 0.0856, 0.6687, 0.7438], ["Y", "1a", 0.1711, 0.3396, 0.4915], ["Y", "1a", 0.3275, 0.3332, 0.9998], ["Y", "1a", 0.498, 0.6656, 0.4915], ["Y", "1a", 0.6685, 0.6724, 0.9999], ["Y", "1a", 0.8414, 0.9957, 0.491], ["Cu", "1a", 0.5564, 0.3355, 0.3256], ["Cu", "1a", 0.6069, -0.0002, 0.175], ["Cu", "1a", 0.9429, 0.3344, 0.1748], ["Te", "1a", 0.0385, 0.3351, 0.8715], ["Te", "1a", 0.1268, 0.0032, 0.6211], ["Te", "1a", 0.2093, 0.671, 0.3616], ["Te", "1a", 0.2885, -0.0044, 0.1314], ["Te", "1a", 0.3765, 0.6658, 0.8727], ["Te", "1a", 0.4631, 0.3307, 0.6218], ["Te", "1a", 0.545, 0.9966, 0.3644], ["Te", "1a", 0.6162, 0.3409, 0.1301], ["Te", "1a", 0.7082, 0.0043, 0.8715], ["Te", "1a", 0.7909, 0.6677, 0.6212], ["Te", "1a", 0.8829, 0.3336, 0.3643], ["Te", "1a", 0.9607, 0.6682, 0.1326]], "relaxed_in": "r²SCAN+rVV10", "starting_structure": "a calculated one from the Materials Project"}, "ground_state": {"method": "r²SCAN+rVV10", "program": "our DFT code", "energy_above_hull_meV_per_atom": 15, "magnetic_order": "none"}, "notes_on_the_results": {"notes": ["The remaining notes are on the crystal's structure and ground state.", "An estimate puts this formula's other structure higher. It rests on a stored DFT result in VASP's r²SCAN+rVV10, shifted by a fit to the scale of our DFT code's r²SCAN+rVV10. Only the shift depends on a structure that a learned potential relaxed.", "The ground state's band edges weren't searched for again with spin–orbit coupling, so its gap with that may be too wide."]}, "run_times": {"this_property": ["Our DFT code, r²SCAN+rVV10 single point with band energies, 6 runs (22 atoms, 40 k-points): from 33 s (bands at 14 k-points) to 3.0 min (bands at 287 k-points) on 16 vCPUs (AMD EPYC), summing to 12 min.", "BoltzTraP2, band interpolation and Boltzmann transport (22 atoms, 8 bands, 581 irreducible k-points): 25 s on 4 vCPUs (AMD EPYC).", "Together these used 3.3 vCPU-hours."]}}